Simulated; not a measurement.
{"formula": "MgSc2S4", "space_group": "Fd-3m", "property": "surface energy and band edges", "of": {"face": "(1 1 0)", "termination": "half a plane of S, with half a plane of Sc at 0.12 Å, half a plane of S at 0.23 Å and MgScS2 at 2.00 Å beneath it as cut"}, "method": {"name": "r²SCAN on a slab, with HSE06 for the band edges that are marked so", "program": "dft", "known_error": "In our tests on ten faces, ionisation energies were on average 0.4 eV off in HSE06 and 0.8 in r²SCAN, and up to 1.1 and 1.7 too low (MgO), and seven faces' affinities 0.3 and 0.4 eV off on average, and up to 0.9 and 1.2; the surface energy is untested."}, "notes": ["The band edges are the crystal's own, and leave out the face's states in the gap.", "The cut isn't flat, but goes round some atoms.", "The cut breaks 10.0 Sc–S (2.59 Å) and 2.5 Mg–S (2.45 Å) bonds per nm², for the two new faces together.", "The slab is bare and stoichiometric. A learned potential (PET-OMat) chose its cut and starting positions, from which r²SCAN relaxed it, with its middle held. A reconstruction may have been missed.", "The remaining notes are on the crystal's structure and ground state.", "The gap in r²SCAN is typically 20 to 30% too narrow, by our tests."], "structure": {"origin_choice": 2, "cell": {"a": 10.663}, "sites": [["Mg", "8a", 0.125, 0.125, 0.125], ["Sc", "16d", 0.5, 0.5, 0.5], ["S", "32e", 0.2577, 0.2577, 0.2577]], "relaxed_in": "r²SCAN", "starting_structure": "a measured one from the Crystallography Open Database", "slab": {"atoms": 70, "thickness_A": 18.8, "surface_cell": {"a": 7.54, "b": 10.66, "gamma": 90.0}}}, "values": {"surface_energy_J_per_m2": 0.96, "ionisation_energy_eV": 6.5, "electron_affinity_eV": 4.51, "ionisation_energy_hse06_eV": 6.87, "electron_affinity_hse06_eV": 4.24, "gap_at_face_eV": 1.65, "filled_surface_states_above_valence_top_eV": 0.34, "tensile_surface_stress_averaged_over_directions_N_per_m": -0.2, "outer_atoms_move_out_from_slab_middle_A": {"S": 0.09}}, "ground_state": {"method": "r²SCAN", "program": "dft", "energy_above_hull_meV_per_atom": 0, "magnetic_order": "none"}, "run_times": {"this_property": ["The learned potential PET-OMat, first guess at the structure, which DFT may not use (14 atoms): 8 s on 4 vCPUs (Intel Xeon).", "The learned potential PET-OMat, screening and relaxations of candidate slabs, 3 runs (at most 128 atoms): from 94 s (1 face) to 5.2 min (8 faces) on 16 vCPUs, summing to 8.6 min.", "r²SCAN single point, 8 runs: from 14 s (56 atoms, 2 k-points, cell with vacuum) to 2.8 min (84 atoms, 32 k-points, cell with vacuum) on 16 vCPUs (AMD EPYC), summing to 7.2 min.", "r²SCAN single point, 5 runs: from 12 s (14 atoms, 42 k-points) to 45 s (42 atoms, 6 k-points, cell with vacuum) on 4 vCPUs (AMD EPYC), summing to 2.3 min.", "r²SCAN single point (28 atoms, 30 k-points): 29 s on 4 vCPUs (Intel Xeon).", "r²SCAN single point (56 atoms, 6 k-points, cell with vacuum): 57 s on 16 vCPUs (AMD EPYC).", "r²SCAN relaxation in a fixed cell (56 atoms, 6 k-points, cell with vacuum, 5 steps): 28 s on 16 vCPUs (AMD EPYC).", "r²SCAN relaxation in a fixed cell, 5 runs (6 k-points, cell with vacuum): from 23 s (42 atoms, 5 steps) to 99 s (84 atoms, 6 steps) on 16 vCPUs (AMD EPYC), summing to 4.5 min.", "r²SCAN single point with band energies, 3 runs (6 k-points, cell with vacuum): from 69 s (70 atoms, bands at 14 k-points) to 2.4 min (84 atoms, bands at 17 k-points) on 16 vCPUs (AMD EPYC), summing to 4.7 min.", "r²SCAN single point with band energies (14 atoms, 3×3×3 k-mesh, bands at 1 k-point): 5 s on 4 vCPUs (AMD EPYC).", "HSE06 single point, 4 runs: from 7 s (14 atoms, 3×3×3 k-mesh) to 63 s (56 atoms, 2 k-points, cell with vacuum) on 16 vCPUs (AMD EPYC), summing to 2.9 min.", "Together these used 8.0 vCPU-hours.", "These runs were for 3 cuts of its faces together."]}}